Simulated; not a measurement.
{"formula": "Sr3WO6", "space_group": "P2_1/c", "property": "point defect", "of": {"defect": "O vacancy", "site_is_one_of": [["O", "4e", 0.1858, 0.1731, 0.4552], ["O", "4e", 0.2697, 0.7371, 0.4355], ["O", "4e", 0.385, 0.0467, 0.2828]]}, "method": {"name": "DD-RSH-CAM supercell at one k-point, with the atoms held where r²SCAN left them after a search in PBEsol, and corrected for its size, with a higher spin's energy counted from its closed shell's by a second code", "program": "VASP 6.6.1, with our DFT code for the band gap and the permittivities, our DFT code for the energy of a higher spin against its closed shell, and pydefect 0.10.1 for the correction", "known_error": "Seven anion vacancies' levels were 0.2 eV from measured ones on average. None of those checks against measurement had a state whose energy was counted from its closed shell's by a second code, as one is here."}, "notes": ["Charges from +2 to 0 were calculated, in a supercell of 80 atoms whose images lie 11.6 Å apart. There, at one mean-value k-point, away from Γ, VASP relaxed seven defect structures with PBEsol, and then, with r²SCAN, the best at each charge that the defect held. A relaxation stops, often at its first step in the second functional, once it is predicted to gain under 4 meV more in the first or 8 meV in the second, and that gain is counted. One that runs out of steps may have up to 50 meV left. The size correction (after Kumagai and Oba) uses a static permittivity of 18 to 25 by axis.", "The remaining notes are on the crystal's structure and ground state.", "In a wide-gap oxide of Ti, V, Nb, Ta, Mo or W, the gap in r²SCAN is typically 0 to 15% below the measured edge of absorption, by our tests."], "caution": "Some of these results are doubtful; see the notes after them.", "values": {"host_band_gap_eV": 5.96, "stable_charges": [2, 1, 0], "further_charges_may_be_stable": true, "transition_levels": [{"charges": "+2/+1", "above_valence_band_eV": 4.57, "below_conduction_band_eV": 1.38}, {"charges": "+1/0", "above_valence_band_eV": 4.69, "below_conduction_band_eV": 1.26}]}, "structure": {"cell": {"a": 5.821, "b": 6.07, "c": 10.18, "beta": 124.89}, "sites": [["Sr", "2a", 0, 0, 0], ["Sr", "4e", 0.2314, 0.0519, 0.7454], ["W", "2d", 0.5, 0, 0.5], ["O", "4e", 0.1858, 0.1731, 0.4552], ["O", "4e", 0.2697, 0.7371, 0.4355], ["O", "4e", 0.385, 0.0467, 0.2828]], "relaxed_in": "r²SCAN", "starting_structure": "a calculated one from the Materials Project"}, "ground_state": {"method": "r²SCAN", "program": "our DFT code", "energy_above_hull_meV_per_atom": 6, "magnetic_order": "none"}, "notes_on_the_results": {"notes": ["From another starting structure this defect rearranged the whole cell, so a lower form exists, its energies are upper limits, and its levels may be wrong.", "VASP then ran DD-RSH-CAM on three of the defect's structures and on the perfect cell, with the atoms held. Those are the states that were stable in r²SCAN or might become so, and the hybrid hasn't tested any other charge. The valence-band top is the perfect cell's highest level, moved by r²SCAN's step from its k-point to the true top, and the gap of 6.0 eV is DD-RSH-CAM's by our DFT code. These values leave out spin–orbit coupling, which narrows the ground state's gap by 0.05 eV. DD-RSH-CAM's share of exact exchange falls from 100% at short range to 26% at long range, which is the inverse of the crystal's electronic permittivity, and is half way between at 0.3 Å. Where a band edge is made of d levels whose shell isn't full, DD-RSH-CAM's gap can be far too wide: by 1 to 3 eV in the monoxides from MnO to NiO (Liu et al., 2020, J. Phys.: Condens. Matter 32, 015502). In our tests it is 0.7 eV too wide in TiO₂, whose shell is empty, and in LiCoO₂, whose cobalt has no moment, it is 6.5 eV where HSE06 gives 4.2.", "As the Fermi level rises through the gap, the defect's charge goes from +2 to +1, then 0. (+2/+1) lies 4.57 eV above the valence-band top and 1.38 eV below the conduction-band bottom. (+1/0) lies 4.69 eV above the valence-band top and 1.26 eV below the conduction-band bottom. No negative state was found to be stable in the gap.", "At a charge of +2, its nearest W (at first 1.93 Å away) moves about 0.2 Å outwards. At a charge of +1, with one unpaired electron and 50% of the atoms' spin on one W, its nearest W (at first 1.93 Å away) moves about 0.1 Å outwards. At a charge of 0, with two unpaired electrons and 53% of the atoms' spin on one W, its nearest W (at first 1.93 Å away) moves by under 0.05 Å on average.", "Where a closed shell's last filled and first empty orbitals lay close in energy and were at least partly localised, our DFT code relaxed it in r²SCAN both without spin and as a triplet. For the charge of 0, where they lay 0.63 eV apart, the triplet was then relaxed in VASP too, and there it lies 0.07 eV lower than the closed shell, and so takes its place. So the spin at 0 is unsure in r²SCAN. Our DFT code then ran DD-RSH-CAM on both spins, each held at its own structure in r²SCAN. The higher spin's energy is VASP's for the closed shell plus our DFT code's difference, and its atoms' spins are our DFT code's, by Hirshfeld's partition. In DD-RSH-CAM the triplet at 0 is 0.32 eV lower than the closed shell, and takes its place. No state with opposed spins and no net moment was sought.", "At a charge of +1, DD-RSH-CAM leaves a force of 0.8 eV/Å, net of any in the perfect cell, on an atom, so that state might gain up to some tenths of an eV by relaxing.", "It didn't settle on every site, so a lower one may have been missed. No run was made at a negative charge, since the search stops where PBEsol shows no level of the defect's own for more electrons, so such a state isn't ruled out.", "Each charge's spin was chosen at a k-point that splits degenerate levels, and in PBEsol unless another came close there or a triplet was run as above, so a higher one may be the true one.", "The charge +1 is stable by only 0.06 eV, which is within this method's error, so it may not be stable at all.", "The remaining notes are on the crystal's structure and ground state.", "The crystal lies 6 meV per atom above another structure of this formula, one from the Materials Project in space group P1."]}, "run_times": {"this_property": ["Our DFT code, r²SCAN DFPT permittivity and Born charges with their ground state (20 atoms, 36 k-points, further k-points of its own for the field's response): 24 s on 16 vCPUs (AMD EPYC).", "Our DFT code, RPA@r²SCAN dielectric matrix at one q-point with its ground state (20 atoms, 2 k-points, 1,231 empty bands, 150 eV screening cutoff): 17 s on 16 vCPUs (AMD EPYC).", "Our DFT code, DD-RSH-CAM single point (20 atoms, 24 k-points): 78 s on 16 vCPUs (AMD EPYC).", "Our DFT code, DD-RSH-CAM's screened stand-in single point with band energies (20 atoms, 24 k-points, bands at 5 k-points): 72 s on 16 vCPUs (AMD EPYC).", "Our DFT code, r²SCAN single point (20 atoms, 36 k-points): 14 s on 4 vCPUs (AMD EPYC).", "Our DFT code, HSE06 single point with band energies (20 atoms, 24 k-points, bands at 5 k-points): 94 s on 16 vCPUs (AMD EPYC).", "Our DFT code, r²SCAN single point with band energies (20 atoms, 64 k-points, bands at 4 k-points): 21 s on 4 vCPUs (AMD EPYC).", "Our DFT code, r²SCAN DFPT Γ-point phonons, permittivity and Born charges with their ground state (20 atoms, 36 k-points, further k-points of its own for the field's response): 51 s on 16 vCPUs (AMD EPYC).", "pydefect, finite-size charge corrections, 10 runs: 2 s each on 4 vCPUs, summing to 20 s.", "Our DFT code, r²SCAN relaxation of a supercell's atoms, to compare its spins, 2 runs (79 atoms, 1 k-point): 47 s (3 steps) and 3.5 min (spin-polarised, 6 steps) on 4 vCPUs (AMD EPYC).", "Our DFT code, DD-RSH-CAM single point of a supercell, to compare its spins, 2 runs (79 atoms, 1 k-point): 11 min (spin-polarised) and 18 min on 4 vCPUs (Intel Xeon).", "Its runs, timed or not, include those on the perfect crystal, and the semilocal search for the defect's structures."]}}